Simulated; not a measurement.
{"formula": "ZrRh4Zn2In", "space_group": "P4/mmm", "property": "Bader charges", "method": {"name": "r²SCAN, with Bader's analysis of the density", "program": "our DFT code", "known_error": "In our tests on over 100 crystals, our DFT code's and VASP's mean charges of an element differed by 0.01 e in the median, and by about 0.3 e at most, in perchlorates, where our DFT code's match a calculation with all the electrons."}, "notes": ["Sites are numbered by element in the order of the structure's list, and are given only where an element's atoms differ by 0.05 e or more.", "A Bader charge is not an oxidation state: in a salt it's usually smaller, and in an alloy it also counts how the atoms share the space.", "Our own script averages the atoms' charges, and gives any maximum of the density on a bond between two like atoms of a non-metal or metalloid to those atoms.", "Electrons between the atoms, as in an electride, count as an atom's unless the density has a maximum there."], "values": {"mean_charges_e": {"Zr": 1.73, "Rh": -0.77, "Zn": 0.35, "In": 0.68}, "charges_of_unlike_sites_e": {"Zn1": 0.38, "Zn2": 0.31}, "mean_basin_volumes_Å3": {"Zr": 12.0, "Rh": 17.8, "Zn": 11.7, "In": 14.2}}, "structure": {"cell": {"a": 4.38, "c": 6.291}, "sites": [["Zr", "1a", 0, 0, 0], ["Rh", "4i", 0, 0.5, 0.2516], ["Zn", "1b", 0, 0, 0.5], ["Zn", "1c", 0.5, 0.5, 0], ["In", "1d", 0.5, 0.5, 0.5]], "relaxed_in": "r²SCAN", "starting_structure": "a calculated one from the Open Quantum Materials Database"}, "ground_state": {"method": "r²SCAN", "program": "our DFT code", "energy_above_hull_meV_per_atom": 0, "magnetic_order": "none"}, "run_times": {"this_property": ["Our DFT code, r²SCAN single point with Bader charges (8 atoms, 720 k-points): 19 s on 4 vCPUs (AMD EPYC)."]}}